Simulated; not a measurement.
{"material": "amorphous Ge₇Se₉₃", "nominal_atomic_percent": {"Ge": 7.0, "Se": 93.0}, "how_its_cells_were_made": "A learned potential (a NEP) cooled 6 melts of about 100 atoms (starting temperature 1200 K) at 0.7 K/ps, under 0.3 GPa, and another, PET-MAD, annealed them. VASP, in r²SCAN+rVV10 without spin, then relaxed each glass's atoms and volume at 0 K. The melts were cooled under a load, which was chosen to bring six trial glasses near their measured densities. So fast a quench leaves more disorder than a real glass has, and the composition may really crystallise or unmix.", "cell": "Number 6 of 6. One cell's values scatter about the glass's.", "atoms_in_the_cell": {"Ge": 7, "Se": 93}, "structure": {"method": "A learned potential's quench, last relaxed in r²SCAN+rVV10 by our DFT code.", "cubic_cell_side_angstrom": 14.518, "positions_angstrom": {"Ge": [[7.76, 9.58, 2.17], [13.05, 3.13, 2.08], [5.13, 0.73, 1.66], [2.1, 6.76, 12.17], [13.16, 8.1, 2.46], [13.77, 4.66, 11.51], [10.79, 6.17, 2.48]], "Se": [[1.23, 3.35, 11.62], [10.89, 10.89, 2.87], [5.16, 7.23, 10.92], [4.83, 3.08, 1.33], [2.99, 4.85, 11.07], [13.63, 14.23, 8.1], [9.14, 11.75, 5.88], [2.88, 6.51, 14.39], [10.51, 10.88, 11.3], [11.23, 0.25, 3.23], [6.65, 11.26, 12.84], [0.51, 4.97, 7.19], [12.33, 3.93, 13.26], [11.92, 11.62, 13.09], [9.27, 6.15, 13.57], [3.1, 14.04, 1.67], [0.78, 9.72, 6.04], [9.13, 5.45, 9.94], [11.62, 11.18, 8.11], [2.24, 10.37, 4.18], [5.27, 6.64, 8.61], [10.41, 13.14, 14.0], [10.82, 2.86, 5.74], [5.14, 14.21, 12.73], [13.89, 1.69, 5.27], [1.84, 3.18, 7.94], [1.86, 8.37, 0.89], [1.69, 11.93, 13.67], [11.1, 0.57, 12.77], [3.21, 2.62, 6.1], [0.85, 7.3, 2.73], [1.88, 1.42, 2.45], [8.65, 0.66, 7.54], [0.58, 14.19, 4.87], [7.91, 1.82, 11.48], [7.25, 12.26, 9.63], [13.18, 9.54, 8.74], [7.25, 4.84, 13.67], [0.7, 10.57, 12.05], [2.34, 13.67, 10.91], [14.28, 6.97, 11.88], [10.29, 5.1, 6.44], [8.41, 4.74, 7.81], [2.53, 2.92, 0.77], [8.95, 14.04, 5.51], [0.97, 13.99, 12.79], [8.4, 8.77, 8.74], [10.8, 14.36, 10.58], [8.6, 8.28, 12.88], [5.68, 5.36, 5.86], [10.78, 3.79, 2.4], [8.26, 2.82, 13.75], [3.25, 8.61, 11.22], [12.85, 0.81, 1.63], [6.95, 11.08, 5.23], [14.17, 4.17, 0.29], [7.88, 2.01, 3.07], [9.24, 0.43, 1.94], [11.94, 7.15, 0.66], [11.93, 7.51, 8.03], [5.17, 10.29, 14.32], [4.34, 1.79, 12.29], [8.08, 8.19, 4.08], [13.04, 13.44, 10.12], [13.13, 10.49, 2.34], [1.04, 6.93, 8.41], [3.61, 5.5, 4.69], [10.48, 8.59, 11.36], [4.04, 12.84, 5.98], [6.28, 8.39, 0.69], [8.41, 6.31, 2.7], [6.89, 11.66, 2.96], [11.99, 7.13, 4.28], [1.92, 13.51, 6.73], [5.51, 13.85, 9.36], [10.06, 8.3, 6.97], [10.82, 1.6, 7.69], [0.02, 3.54, 3.93], [6.25, 10.4, 10.59], [4.23, 9.23, 4.42], [4.29, 7.15, 3.23], [6.04, 2.87, 10.83], [12.55, 4.14, 9.55], [5.39, 3.11, 6.71], [9.71, 10.09, 0.91], [6.63, 14.22, 0.12], [10.49, 3.67, 10.64], [1.31, 11.77, 10.0], [2.36, 8.47, 7.27], [6.14, 0.61, 3.79], [12.59, 12.48, 6.52], [5.52, 14.33, 7.1], [6.34, 8.57, 7.67]]}}, "density": {"method": "The volume that VASP's r²SCAN+rVV10 gave after the learned potential's quench.", "known_error": "It was about 4% under the measured density in 32 chalcogenide glasses and films.", "g_per_cm3": 4.26}, "thermal_conductivity": {"method": "Calculated by the harmonic theory of Allen and Feldman, in r²SCAN+rVV10 without spin, by our plane-wave PAW DFT code. That relaxed the cell's atoms again at its volume, to 0.003 eV/Å, and found its force constants by perturbation theory, at 300 eV and Γ. They were interpolated to 4×4×4 wavevectors, with the long-ranged forces of the Born charges. A mode's diffusivity sums its couplings to the others by the heat flux, and we gave that sum's delta function a Gaussian's standard deviation of 0.36 meV, which is four spacings of the lower half of the modes. The modes have Bose–Einstein statistics, and the structure is frozen at every temperature. Anharmonicity, the long free paths of sound waves, any electrons' heat and a film's interfaces are left out.", "known_error": "It usually reads low, and it failed its check on changes. For about 35 chalcogenide glasses and films at room temperature, it gave a median of about 0.75 of the measured value, and 0.6 to 1.15 for eight in ten. Most bulk selenides read about 0.7, as did Ge₂Sb₂Te₅, the best-measured film, while one laboratory's films and two Te-rich glasses mostly read high. It followed the changes among bulk Ge–Ga–Se glasses, but among like tellurides it did worse than assuming none. Other temperatures are unchecked, and many such glasses soften or crystallise below 600 K.", "at_300_k_w_per_m_k": 0.124, "along_x_y_and_z_at_300_k_w_per_m_k": [0.136, 0.121, 0.117], "by_temperature_w_per_m_k": {"100 K": 0.116, "150 K": 0.121, "200 K": 0.123, "250 K": 0.124, "300 K": 0.124, "400 K": 0.125, "500 K": 0.125, "600 K": 0.125}}, "dielectric_response": {"method": "Perturbation theory in r²SCAN+rVV10 by our DFT code, on one shifted k-point, with the ions' part from the harmonic modes at Γ. One soft mode can dominate that part in a cell.", "known_error": "These weren't checked against measurements, and defect levels in a quenched cell's gap can inflate them. In 99 chalcogenide cells the electronic constant was a median 6% above that of a method in VASP, and the static one 9%.", "electronic_dielectric_constant": 7.2, "static_dielectric_constant": 8.95, "mean_born_charges_e": {"Ge": 2.39, "Se": -0.18}}, "run_times": ["r²SCAN+rVV10 relaxation, perturbation theory with a field and Allen–Feldman sums in our DFT code (100 atoms): 1,520 s on 16 vCPUs (AMD EPYC)."]}